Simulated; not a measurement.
{"material": "amorphous Hf₄₈La₂₃Al₂₂Ta₇ oxide", "family": "amorphous high-κ oxides", "design": {"base": "Hf", "second": "Ta", "second_percent": 7, "third": "Al", "third_percent": 22, "fourth": "La", "fourth_percent": 23, "nitrogen": 0}, "nominal_atomic_percent": {"Al": 7.83, "Hf": 17.08, "La": 8.19, "O": 64.41, "Ta": 2.49}, "method": "One cell of this glass, which learned potentials quenched from the melt and DFT then relaxed. One cell's values scatter about the glass's. Springs kept the hot anions from pairing. So fast a quench leaves more disorder than a real glass has, and the composition may really crystallise or unmix. VASP then calculated the cells in r²SCAN+rVV10 at one k-point, without spin. A cell counts as relaxed if no force is over 0.15 eV/Å. A learned potential proposes how the ions follow a strain or a field, and directions in which it slides are pinned. That can leave one cell's modulus a fifth too high. The moduli are Voigt's averages, an upper bound. Neighbours are counted within 1.32 times the cation's usual distance to its three nearest anions, and their means are over the cations. The mean bond length averages each kind of bond's median. The formation energy is from the elements' crystals and molecules, whose runs had their own cutoff and k-meshes, with no correction. The electrons' responses are plain r²SCAN's. The spectrum is of independent electrons on a finer mesh, with the empty bands raised by HSE06's shift. Tauc's line is fitted where α is 30,000 to 200,000 per cm, and no gap is given where it ends well below the cells' lowest transitions. The index is at 633 nm, from ε∞ in a finite field, with that spectrum's dispersion.", "check_against_measurements": {"summary": "Against measurements on dense films and bulk glasses of oxides and oxynitrides, this method's mean error, and its root-mean-square error in a change, were: density 1% low and 5% (45 cases); Young's modulus 18% low and 21% (29 cases); index 1% high and 3% (34 cases); dielectric constant κ 3% low and 37% (76 cases); Tauc gap 13% low and 23% (31 cases, and 1 with no value). Over amorphous materials of all sorts, they were 1% high and 2% for 50 bond lengths, and 1% high and 13% for 53 coordination numbers. No formation energy or thermal conductivity was compared.", "properties": {"density": {"bar": "met", "least_change_taken_as_resolved": "12%"}, "Young's modulus": {"bar": "missed, with an error in a change of 21% (23% among films), against a bar of 11% and 64% for predicting no change", "least_change_taken_as_resolved": "26%"}, "refractive index": {"bar": "missed, with an error in a change of 4.1% among films, against a bar of 3.5% and 19% for predicting no change", "least_change_taken_as_resolved": "7%"}, "dielectric constant κ": {"bar": "missed, with an error in a change of 37% (45% among films), against a bar of 15% and 90% for predicting no change", "least_change_taken_as_resolved": "57%"}, "Tauc gap": {"bar": "missed, with an error in a change of 23%, against a bar of 9% and 39% for predicting no change", "least_change_taken_as_resolved": "26%"}, "mean bond length": {"bar": "missed, with an error in a change of 2.7% among films, against a bar of 2% and 22% for predicting no change", "least_change_taken_as_resolved": "4%"}, "mean coordination number": {"bar": "missed, with an error in a change of 13% (15% among films), against a bar of 10% and 69% for predicting no change", "least_change_taken_as_resolved": "17%"}}}, "atoms_in_the_cell": {"Al": 8, "Hf": 17, "La": 8, "O": 63, "Ta": 2}, "density_g_per_cm3": 7.535, "mean_coordination": 6.2, "mean_bond_length_angstrom": 2.151, "formation_energy_ev_per_atom": -3.598, "static_dielectric_constant": 20.819, "refractive_index": 2.016, "tauc_gap_ev": 5.19, "electronic_dielectric_constant": 3.953, "hse06_gap_between_levels_at_gamma_ev": 4.94, "failures": ["It gave no elastic constants. They came out unstable, which this method's noise can cause."], "structure_from_the_learned_potential": {"cubic_cell_side_angstrom": 10.843, "positions_angstrom": {"Al": [[4.963, 0.657, 6.12], [2.342, 3.448, 10.677], [2.909, 1.568, 8.135], [0.316, 6.064, 10.552], [10.359, 9.86, 0.783], [2.088, 9.608, 2.408], [4.884, 10.345, 3.383], [1.837, 5.146, 2.196]], "Hf": [[7.642, 4.316, 2.745], [1.913, 9.36, 9.893], [10.631, 3.079, 2.761], [10.152, 10.351, 3.804], [4.522, 0.438, 10.829], [10.747, 3.854, 8.217], [5.051, 8.018, 10.56], [7.275, 9.546, 5.406], [9.433, 7.307, 6.953], [4.792, 7.85, 7.194], [5.211, 3.649, 0.534], [3.383, 2.007, 2.819], [1.512, 7.109, 7.7], [7.859, 5.381, 9.703], [4.112, 4.902, 8.634], [7.016, 5.471, 6.012], [8.252, 2.115, 5.027]], "La": [[7.733, 1.018, 1.582], [4.871, 7.095, 3.688], [10.458, 6.932, 3.692], [2.355, 4.979, 5.29], [7.881, 7.679, 1.441], [6.915, 2.269, 8.243], [2.326, 9.517, 5.621], [10.09, 10.797, 7.964]], "O": [[8.901, 9.256, 10.656], [6.932, 4.733, 0.809], [8.277, 0.181, 4.15], [2.751, 8.746, 7.997], [3.065, 5.814, 3.206], [7.934, 0.356, 9.125], [5.103, 5.569, 6.933], [3.576, 9.161, 3.291], [3.625, 4.773, 10.782], [6.374, 7.643, 5.867], [3.018, 0.31, 9.397], [3.506, 2.15, 0.553], [3.344, 7.329, 5.874], [0.922, 1.931, 7.993], [2.141, 2.62, 4.425], [4.795, 9.718, 6.121], [0.302, 10.796, 5.743], [10.53, 1.623, 4.139], [8.876, 3.739, 8.95], [8.717, 5.994, 2.568], [4.302, 6.873, 9.082], [9.167, 8.834, 5.155], [9.57, 1.927, 6.608], [0.837, 4.322, 10.004], [2.148, 0.503, 2.504], [1.296, 7.342, 9.744], [9.595, 8.923, 2.342], [8.166, 8.975, 7.607], [4.447, 0.902, 4.414], [0.568, 3.749, 6.248], [5.605, 9.124, 8.681], [5.969, 4.272, 9.297], [2.553, 0.994, 6.437], [6.232, 9.867, 0.134], [6.438, 5.334, 4.068], [6.811, 0.637, 6.142], [6.299, 9.331, 3.636], [1.16, 9.134, 1.012], [2.391, 5.294, 7.65], [3.615, 9.351, 0.238], [10.036, 0.453, 1.843], [9.397, 6.207, 10.591], [1.691, 3.441, 1.613], [6.036, 1.859, 10.661], [7.86, 6.164, 7.837], [8.829, 6.182, 5.446], [7.19, 3.459, 6.182], [10.567, 5.894, 8.05], [9.09, 3.11, 1.56], [7.103, 2.356, 3.253], [0.673, 6.919, 5.833], [4.894, 0.531, 1.976], [9.118, 3.713, 4.086], [3.085, 3.106, 9.007], [0.856, 6.234, 1.341], [0.272, 10.483, 10.011], [4.746, 3.508, 2.422], [0.051, 8.629, 7.664], [7.013, 7.409, 10.059], [0.979, 9.107, 3.725], [4.708, 1.61, 7.578], [0.654, 4.766, 3.518], [5.454, 7.283, 1.467]], "Ta": [[7.442, 9.395, 9.372], [0.872, 1.882, 5.828]]}}, "structure_relaxed_by_dft": {"cubic_cell_side_angstrom": 10.81, "positions_angstrom": {"Al": [[4.894, 0.665, 6.13], [2.321, 3.436, 10.637], [2.919, 1.548, 8.116], [0.293, 6.026, 10.537], [10.317, 9.899, 0.796], [2.097, 9.599, 2.384], [4.89, 10.301, 3.375], [1.793, 5.094, 2.195]], "Hf": [[7.549, 4.281, 2.713], [1.877, 9.34, 9.864], [10.538, 2.992, 2.661], [10.152, 10.351, 3.83], [4.508, 0.435, 10.778], [10.683, 3.827, 8.15], [5.007, 7.987, 10.53], [7.247, 9.54, 5.409], [9.389, 7.309, 6.91], [4.785, 7.809, 7.167], [5.201, 3.637, 0.467], [3.457, 2.003, 2.824], [1.478, 7.062, 7.723], [7.816, 5.377, 9.673], [4.088, 4.882, 8.595], [6.996, 5.469, 5.989], [8.238, 2.136, 5.038]], "La": [[7.641, 0.944, 1.634], [4.859, 7.067, 3.676], [10.409, 6.895, 3.67], [2.322, 4.998, 5.261], [7.843, 7.667, 1.428], [6.937, 2.262, 8.206], [2.327, 9.429, 5.586], [10.047, 10.776, 7.943]], "O": [[8.885, 9.246, 10.621], [6.899, 4.759, 0.778], [8.292, 0.197, 4.203], [2.728, 8.699, 7.953], [3.056, 5.748, 3.17], [7.925, 0.358, 9.11], [5.091, 5.565, 6.916], [3.572, 9.133, 3.279], [3.592, 4.771, 10.74], [6.369, 7.615, 5.824], [2.993, 0.286, 9.368], [3.508, 2.144, 0.552], [3.389, 7.292, 5.799], [0.996, 1.907, 7.908], [2.27, 2.625, 4.477], [4.819, 9.678, 6.088], [0.337, 10.773, 5.747], [10.563, 1.653, 4.172], [8.828, 3.751, 8.925], [8.632, 5.972, 2.582], [4.257, 6.846, 9.05], [9.158, 8.802, 5.166], [9.496, 1.961, 6.692], [0.811, 4.298, 9.956], [2.183, 0.525, 2.522], [1.278, 7.303, 9.748], [9.519, 8.997, 2.338], [8.113, 8.973, 7.561], [4.484, 0.902, 4.39], [0.555, 3.717, 6.199], [5.564, 9.099, 8.662], [5.945, 4.26, 9.256], [2.665, 0.917, 6.41], [6.202, 9.83, 0.137], [6.385, 5.303, 4.064], [6.768, 0.649, 6.139], [6.328, 9.319, 3.594], [1.13, 9.138, 1.01], [2.364, 5.259, 7.614], [3.574, 9.318, 0.254], [10.06, 0.557, 1.877], [9.352, 6.198, 10.569], [1.655, 3.405, 1.581], [6.035, 1.838, 10.627], [7.828, 6.184, 7.805], [8.821, 6.142, 5.416], [7.169, 3.47, 6.162], [10.515, 5.853, 7.999], [8.955, 3.06, 1.508], [7.066, 2.312, 3.298], [0.692, 6.945, 5.82], [4.906, 0.513, 1.959], [9.078, 3.674, 4.007], [3.077, 3.087, 8.993], [0.819, 6.211, 1.364], [0.27, 10.517, 9.995], [4.854, 3.471, 2.386], [0.024, 8.594, 7.712], [6.976, 7.398, 10.015], [0.977, 9.08, 3.691], [4.716, 1.619, 7.608], [0.619, 4.688, 3.495], [5.439, 7.26, 1.461]], "Ta": [[7.407, 9.368, 9.344], [0.977, 1.872, 5.796]]}}, "run_times": ["melt and quench on the learned potential PET-MAD-S 1.6 (with VASP's single points, to correct its pressure), 6 runs (98 to 104 atoms): 5,540 to 8,037 s each on 4 vCPUs (AMD EPYC).", "r²SCAN+rVV10 relaxation in VASP, 6 runs (98 to 104 atoms): 423 to 3,026 s each on 16 vCPUs (AMD EPYC, Intel Xeon).", "r²SCAN response to a field in VASP, 4 runs (98 to 104 atoms): 2,565 to 3,444 s each on 16 vCPUs (AMD EPYC).", "r²SCAN+rVV10 force constants in VASP, 4 runs (98 to 104 atoms): 784 to 1,328 s each on 16 vCPUs (AMD EPYC).", "r²SCAN+rVV10 elastic constants in VASP, 5 runs (98 to 104 atoms): 1,528 to 2,928 s each on 16 vCPUs (AMD EPYC, Intel Xeon).", "HSE06 levels in VASP, 4 runs (98 to 104 atoms): 422 to 1,219 s each on 16 vCPUs (AMD EPYC).", "r²SCAN optical spectrum in VASP, 4 runs (98 to 104 atoms): 722 to 1,254 s each on 16 vCPUs (AMD EPYC, Intel Xeon).", "r²SCAN+rVV10 elastic constants in VASP, with no result: 2,025 s on 16 vCPUs (AMD EPYC)."]}